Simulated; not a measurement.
{"formula": "Ba3Mg2In9", "space_group": "Immm", "property": "optical response and colour of a metal", "method": {"name": "r²SCAN", "program": "dft", "known_error": "In our tests on 21 metals, its reflectance near 633 nm missed the measured one by 4 percentage points in the median, but by 19 to 28 in copper, TiN and AuAl₂, and in an earlier test by 38 in VN."}, "notes": ["The spectrum is that of independent particles, without local fields or spin–orbit coupling. The free electrons' damping isn't calculated, but taken as 0.1 eV. The transitions between bands are smeared by 0.1 eV, and their lifetimes, which would smooth peaks and dips, are left out.", "A reflectance is a flat surface's at normal incidence, and the colour is that of its mirror reflection in daylight. They and ε are means over polarisations. The film is free-standing and has that mean ε, and the sunlight is AM1.5G. The sphere is far smaller than the wavelength, and a value for a range is a mean over photon energy.", "The lowest plasmon is taken as the first energy at which ε₁ rises through zero with an ε₂ under 2, or under 5 if that zero is sharp. The strongest peak of energy loss can lie far higher. Over 8 eV ε₁ often grazes zero, so the plasmon can be many eV wide, and another zero could have counted. Its energy hasn't been tested against measurement."], "structure": {"cell": {"a": 5.041, "b": 10.885, "c": 14.916}, "sites": [["Ba", "2a", 0, 0, 0], ["Ba", "4i", 0, 0, 0.3006], ["Mg", "4h", 0, 0.1895, 0.5], ["In", "2d", 0.5, 0, 0.5], ["In", "8l", 0, 0.2819, 0.144], ["In", "8l", 0, 0.3633, 0.3416]], "relaxed_in": "r²SCAN", "starting_structure": "a calculated one from the Alexandria database"}, "values": {"unscreened_plasma_energy_of_free_electrons_eV": 3.4, "least_unscreened_plasma_energy_over_polarisations_eV": 2.88, "polarisation_of_plasmon_and_onset": "along c", "lowest_plasmon_eV": 10.74, "interband_onset_eV": null, "reflectance_percent": {"450 nm": 64, "550 nm": 64, "633 nm": 63, "650 nm": 63}, "permittivity_at_633_nm": {"ε1": -6.4, "ε2": 28}, "interband_ε2": {"0.5 eV": 58, "0.75 eV": 33, "1 eV": 30, "1.25 eV": 28, "1.5 eV": 36, "2 eV": 27, "3 eV": 13, "5 eV": 3.2}, "plasmonic_quality_−ε1/ε2_at_633_nm": 0.23, "colour_CIELAB": {"L*": 84, "a*": -1, "b*": 0, "C*": 1}, "sunlight_absorbed_by_an_opaque_piece_percent": 37, "daylight_through_a_10_nm_film_percent": 17, "width_of_hyperbolic_range_eV": 0.0, "absorption_of_a_small_sphere_in_water_um2_per_um3": {"400 to 700 nm": 13, "700 to 1350 nm": 4.2}, "mean_interband_ε2_from_800_to_2500_nm": 34}, "ground_state": {"method": "r²SCAN", "program": "dft", "energy_above_hull_meV_per_atom": 33, "magnetic_order": "none"}, "notes_on_the_results": {"notes": ["The free electrons' plasma energy is 3.40 eV (3.2 along a, 2.9 along b and 4.0 along c). The plasmon is given for light polarised along c, where the crystal conducts best. That polarisation's ε₁ first rises through zero at 1.03 eV, but with an ε₂ of 18 that is too damped to count as a plasmon. The lowest zero that is sharp, or has little loss, is the plasmon at 10.74 eV.", "Up to 8 eV, the mean ε₂ of the transitions between bands has a local peak of 38 at 1.6 eV. For light polarised along c, the ε₂ of the transitions between bands is already over 1 at 0.3 eV, the lowest energy that is looked at, so no onset is given. A clear window, in which it stays under 1 just above the plasmon, is looked for only where the plasmon lies under 5 eV.", "At 633 nm, depending on the polarisation, it reflects 61% along a, 66% along b and 64% along c, a contrast of 5 points.", "The absorption of a small sphere of it in water has no strong, clear peak between 0.5 and 5 eV, but rises to 158 μm² per μm³ by 5 eV. The sphere's plasmon needs ε₁ near −3.5 and a small ε₂.", "From 0.73 eV to 1.20 eV, ε₁ is negative for one polarisation and positive for another. But to count as hyperbolic it has to be larger in size than ε₂ in both, and no such range is 0.05 eV wide. Within that stretch it comes nearest at 0.98 eV, where ε is 4.8 + 29i along a, 0.09 + 47i along b and −3.2 + 19i along c."]}, "run_times": {"this_property": ["r²SCAN single point with independent-particle optics (14 atoms, 144 k-points, 211 bands, k·p interpolation between the k-points): 2.9 min on 4 vCPUs (AMD EPYC)."]}}